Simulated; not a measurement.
{"formula": "Fe(BF4)F", "space_group": "C2/c", "property": "band gap and magnetic moments under pressure", "method": {"name": "r²SCAN+U (U = 2.5 eV on Fe), from cells of slightly less and more volume with the shape and atoms relaxed, at 0 K", "program": "dft", "known_error": "In our tests of r²SCAN on nine mostly stiff crystals without moments, the gap's dE/d ln V was on average 1.0 eV from the measured one and its dE/dP 7 meV per GPa, though a soft crystal's error per GPa can be many times that, and those tests say nothing of a magnet's slopes."}, "notes": ["The remaining notes are on the crystal's structure and ground state.", "In our tests on five chlorides and bromides, the gap in r²SCAN with a U was up to 1.5 eV too narrow. We have tested no fluoride, whose gap may be several eV too narrow.", "r²SCAN+U can choose the wrong magnetic order, or give one to a crystal that really has none."], "caution": "Some of these results are doubtful; see the notes after them.", "structure": {"cell": {"a": 6.954, "b": 8.123, "c": 7.227, "beta": 116.09}, "sites": [["Fe", "4a", 0, 0, 0], ["B", "4e", 0, 0.3404, 0.25], ["F", "4e", 0, 0.9189, 0.25], ["F", "8f", 0.0868, 0.2407, 0.147], ["F", "8f", 0.1614, 0.4396, 0.3931]], "relaxed_in": "r²SCAN+U (U = 2.5 eV on Fe)", "starting_structure": "a calculated one from the Alexandria database"}, "values": {"gap_slope_with_pressure_meV_per_GPa": 37.0, "gap_slope_with_log_volume_eV": -0.71, "least_direct_gap_slope_with_log_volume_eV": -0.7, "log_moment_slope_with_log_volume": 0.0, "hydrostatic_bulk_modulus_GPa": 19.2}, "ground_state": {"method": "r²SCAN+U", "program": "dft", "energy_above_hull_meV_per_atom": 5, "band_gap_eV": 3.96, "magnetic_order": "antiferromagnetic"}, "notes_on_the_results": {"notes": ["With 2% less and more volume (steps of 0.02 in ln V), and the shape and atoms relaxed, in the same magnetic order, the pressure changes by +0.41 and −0.36 GPa, which is a bulk modulus of 19.2 GPa. Each 1% of volume changes a by 0.24%, b by 0.68% and c by 0.22%, and the angles too.", "The r²SCAN+U gap changes by +14 meV when squeezed and by −14 meV when stretched, so dE/d ln V is −0.71 eV and dE/dP is 37.0 meV per GPa.", "The gap stays direct, so the least direct gap has nearly the same slope.", "The integral of the spin density's size, which is 0.56 μB per atom, changes by −0.01% when squeezed and by +0.01% when stretched, so d ln m/d ln V is 0.00.", "Its elastic constants didn't settle whether the structure is mechanically stable, and these results are for it with its symmetry kept.", "A slope of under 1 eV in the volume is within the method's error, so even its sign is unsure.", "The remaining notes are on the crystal's structure and ground state.", "The crystal lies 5 meV per atom above another structure of this formula, one from our own calculations in space group P4/n."]}, "run_times": {"this_property": ["r²SCAN+U relaxation in a fixed cell, 9 runs (14 atoms, 243 k-points, spin-polarised): from 30 s (2 steps) to 85 s (5 steps) on 16 vCPUs (AMD EPYC), summing to 8.5 min.", "r²SCAN+U single point with band energies, 3 runs (14 atoms, 243 k-points, spin-polarised): from 26 s (bands at 96 k-points) to 35 s (bands at 97 k-points) on 16 vCPUs (AMD EPYC), summing to 93 s.", "Together these used 2.7 vCPU-hours."]}}